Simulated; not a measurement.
{"formula": "Y2Ni2Cu", "space_group": "C2/c", "property": "plasma frequency and Fermi velocity", "method": {"name": "r²SCAN", "program": "The DFT code and BoltzTraP2 26.3.1", "known_error": "In our tests on 28 metals, its plasma frequencies missed the measured ones by 13% in the median and were mostly too high, most of all in the magnets Fe and FeSn, at 1.7 and 2.6 times the measured."}, "notes": ["BoltzTraP2 interpolated the bands from 2444 irreducible k-points. The sums over the Fermi surface are at 300 K, without spin–orbit coupling. The plasma frequency is Drude's, unscreened. All electrons are taken to have one mean free path λ, which isn't calculated. Correlations that make electrons heavier are left out."], "caution": "The crystal's structure or ground state is in some doubt; see the notes after the results.", "values": {"plasma_frequency_eV": 2.81, "rms_fermi_velocity_1e5_m_per_s": 2.79, "resistivity_times_mean_free_path_1e-16_ohm_m2": 19.0, "lowest_plasma_frequency_eV": 2.25, "highest_plasma_frequency_eV": 3.58, "resistivity_times_mean_free_path_along_best_axis_1e-16_ohm_m2": 12.4, "resistivity_times_mean_free_path_along_worst_axis_1e-16_ohm_m2": 27.8}, "structure": {"cell": {"a": 9.168, "b": 5.268, "c": 7.613, "beta": 104.63}, "sites": [["Y", "8f", 0.1483, 0.1427, 0.1485], ["Ni", "8f", 0.1353, 0.3631, 0.5031], ["Cu", "4e", 0, 0.6482, 0.25]], "relaxed_in": "r²SCAN", "starting_structure": "a calculated one from the Alexandria database"}, "ground_state": {"method": "r²SCAN", "program": "dft", "energy_above_hull_meV_per_atom": 17, "magnetic_order": "none"}, "notes_on_the_results": {"notes": ["The plasma frequency is 3.58 eV at 3° from c, 2.43 along b and 2.25 at 3° from the normal to the bc plane, with a root mean square of 2.81. On their own k-mesh, these sums have 0.69 states per eV and atom at the Fermi level.", "The resistivity times λ is 12.4 × 10⁻¹⁶ Ω m² at 3° from c, 24.2 along b and 27.8 at 3° from the normal to the bc plane, with a harmonic mean of 19.0.", "The remaining notes are on the crystal's structure and ground state.", "The crystal lies 17 meV per atom above another structure of this formula, one from Alexandria in space group Immm."]}, "run_times": {"this_property": ["r²SCAN single point with band energies, 9 runs (10 atoms, 240 k-points): from 15 s (bands at 320 k-points) to 51 s (bands at 815 k-points) on 16 vCPUs, summing to 3.3 min.", "BoltzTraP2, band interpolation and Boltzmann transport, 4 runs (10 atoms, 7 bands): from 4 s (115 irreducible k-points) to 25 s (2,444 irreducible k-points) on 4 vCPUs (Intel Xeon), summing to 38 s.", "Together these used 56 vCPU-minutes."]}}